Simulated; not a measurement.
{"formula": "LuTaO4", "space_group": "P2/c", "property": "point defect", "of": {"defect": "W on Ta's site"}, "method": {"name": "DD-RSH-CAM supercell at one k-point, with the atoms held where r²SCAN left them after a search in PBEsol, and corrected for its size", "program": "VASP 6.6.1, with our DFT code for the band gap and the permittivities, and pydefect 0.10.1 for the correction", "known_error": "Seventeen donors' levels were 0.19 eV from measured ones on average, but the six deeper than 0.1 eV were 0.4 off and the worst 1.7."}, "notes": ["Charges from +1 to −1 were calculated, in a supercell of 96 atoms whose images lie 10.9 Å apart. There, at one mean-value k-point, away from Γ, VASP relaxed nine defect structures with PBEsol, and then, with r²SCAN, the best at each charge that the defect held. A relaxation stops, often at its first step in the second functional, once it is predicted to gain under 4 meV more in the first or 8 meV in the second, and that gain is counted. One that runs out of steps may have up to 50 meV left. The size correction (after Kumagai and Oba) uses a static permittivity of 14 to 26 by axis.", "Where W has a partly filled d or f shell, its levels are less sure, since its structures and spins are r²SCAN's, and a hybrid too can misplace such a shell.", "Each charge's spin was chosen in PBEsol, at a k-point that splits degenerate levels, so a higher one may be the true one. Only the nearest neighbours are listed, so longer bonds may be left out.", "The remaining notes are on the crystal's structure and ground state.", "In a wide-gap oxide of Ti, V, Nb, Ta, Mo or W, the gap in r²SCAN is typically 0 to 15% below the measured edge of absorption, by our tests.", "With spin–orbit coupling a gap in r²SCAN is usually too narrow, so it needn't be nearer the real one than the gap without."], "values": {"host_band_gap_eV": 6.96, "stable_charges": [1, 0, -1], "transition_levels": [{"charges": "+1/0", "above_valence_band_eV": 4.19, "below_conduction_band_eV": 2.76}, {"charges": "0/-1", "above_valence_band_eV": 5.16, "below_conduction_band_eV": 1.8}]}, "structure": {"cell": {"a": 5.054, "b": 5.426, "c": 5.232, "beta": 96.04}, "sites": [["Lu", "2e", 0, 0.231, 0.25], ["Ta", "2f", 0.5, 0.6968, 0.25], ["O", "4g", 0.2476, 0.0832, 0.595], ["O", "4g", 0.2669, 0.4328, -0.001]], "relaxed_in": "r²SCAN", "starting_structure": "a calculated one from the Materials Project"}, "ground_state": {"method": "r²SCAN", "program": "our DFT code", "energy_above_hull_meV_per_atom": 0, "magnetic_order": "none"}, "notes_on_the_results": {"notes": ["VASP then ran DD-RSH-CAM on three of the defect's structures and on the perfect cell, with the atoms held. Those are the states that were stable in r²SCAN or might become so, and the hybrid hasn't tested any other charge. The valence-band top is the perfect cell's highest level, moved by r²SCAN's step from its k-point to the true top, and the gap of 7.0 eV is DD-RSH-CAM's by our DFT code. These values leave out spin–orbit coupling, which narrows the ground state's gap by 0.10 eV. DD-RSH-CAM's share of exact exchange falls from 100% at short range to 23% at long range, which is the inverse of the crystal's electronic permittivity, and is half way between at 0.3 Å. Where a band edge is made of d levels whose shell isn't full, DD-RSH-CAM's gap can be far too wide: by 1 to 3 eV in the monoxides from MnO to NiO (Liu et al., 2020, J. Phys.: Condens. Matter 32, 015502). In our tests it is 0.7 eV too wide in TiO₂, whose shell is empty, and in LiCoO₂, whose cobalt has no moment, it is 6.5 eV where HSE06 gives 4.2.", "As the Fermi level rises through the gap, the defect's charge goes from +1 to 0, then −1. (+1/0) lies 4.19 eV above the valence-band top and 2.76 eV below the conduction-band bottom. (0/−1) lies 5.16 eV above the valence-band top and 1.80 eV below the conduction-band bottom.", "Counting from the valence-band top, the study from r²SCAN's energies, in HSE06's gap of 5.8 eV, has (+1/0) at 3.86 eV; (0/−1) at 4.72 eV. That puts (+1/0) 1.90 eV and (0/−1) 1.04 eV below HSE06's conduction-band bottom.", "At a charge of +1, it has 6 O at 1.80 to 2.14 Å, where Ta had 6 O at 1.87 to 2.20 Å. At a charge of 0, with one unpaired electron and 89% of the atoms' spin on one W, it has 6 O at 1.86 to 2.19 Å, where Ta had 6 O at 1.87 to 2.20 Å. At a charge of −1, with two unpaired electrons and 90% of the atoms' spin on one W, it has 6 O at 1.95 to 2.23 Å, where Ta had 6 O at 1.87 to 2.20 Å."]}, "run_times": {"this_property": ["Our DFT code, r²SCAN DFPT permittivity and Born charges with their ground state (12 atoms, 72 k-points, further k-points of its own for the field's response): 17 s on 4 vCPUs (Intel Xeon Platinum 8488C).", "Our DFT code, RPA@r²SCAN dielectric matrix at one q-point with its ground state (12 atoms, 4 k-points, 1,281 empty bands, 150 eV screening cutoff): 12 s on 16 vCPUs (AMD EPYC).", "Our DFT code, DD-RSH-CAM single point (12 atoms, 40 k-points): 25 s on 16 vCPUs (AMD EPYC).", "Our DFT code, DD-RSH-CAM's screened stand-in single point with band energies (12 atoms, 40 k-points, bands at 5 k-points): 60 s on 16 vCPUs (AMD EPYC).", "Our DFT code, r²SCAN single point (12 atoms, 72 k-points): 11 s on 4 vCPUs (Intel Xeon).", "Our DFT code, HSE06 single point with band energies (12 atoms, 40 k-points, bands at 5 k-points): 46 s on 16 vCPUs (AMD EPYC).", "Our DFT code, r²SCAN single point with band energies (12 atoms, 126 k-points, bands at 4 k-points): 14 s on 4 vCPUs (Intel Xeon Platinum 8259CL).", "Our DFT code, r²SCAN DFPT Γ-point phonons, permittivity and Born charges with their ground state (12 atoms, 72 k-points, further k-points of its own for the field's response): 4 s on one H100 GPU.", "pydefect, finite-size charge corrections, 11 runs: 2 to 4 s each on 4 vCPUs, summing to 31 s.", "Its runs, timed or not, include those on the perfect crystal, and the semilocal search for the defect's structures."]}}